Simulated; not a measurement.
{"formula": "C8H20Br4N2Pb", "space_group": "P2_1/c", "property": "refractive index and optical absorption", "method": {"name": "r²SCAN+rVV10 by independent particles, moved to HSE06's gap, without excitons, local fields, phonons or spin–orbit coupling", "program": "dft", "known_error": "In our tests on 54 crystals with direct gaps over 1.2 eV, it missed the refractive index measured below the gap by 3% on average, while Abbe numbers were about a quarter too high, and absorption near the edge was often only half the measured."}, "notes": ["Local fields would lower the index and the absorption most for light polarised perpendicular to its layers. In our tests on four layered semiconductors, that index less the one within the layers was 0.2 to 0.6 too high, so a large birefringence may be half the real one, and a small one many times too small or of the wrong sign. If p, d or f levels of Pb form a band edge, spin–orbit coupling mixes them, which can shrink the spread between polarisations.", "The onsets share the error of HSE06's gap. In our tests on ten halides of Tl or Pb, HSE06 without spin–orbit coupling missed the measured gap by 0.3 eV on average, either way.", "If this is a halide perovskite, its gap with the coupling is far too narrow: in our tests by 0.5 eV with germanium, and in static cubic cells by 1.1 to 2.1 with tin and 1.5 with lead.", "Coordinates of k are in the reciprocal axes of the conventional cell.", "The remaining notes are on the crystal's structure and ground state.", "Without spin–orbit coupling, the gap in r²SCAN+rVV10 of a halide of Tl or Pb is typically about 10% too narrow.", "With spin–orbit coupling a gap in r²SCAN+rVV10 is usually too narrow, so it needn't be nearer the real one than the gap without."], "caution": "Some of these results are doubtful; see the notes after them.", "structure": {"cell": {"a": 13.141, "b": 7.849, "c": 8.458, "beta": 109.22}, "sites": [["N", "4e", 0.1955, 0.0199, 0.5238], ["H", "4e", 0.128, -0.0258, 0.5456], ["H", "4e", 0.1832, 0.48, 0.8968], ["H", "4e", 0.2063, 0.1459, 0.5632], ["H", "4e", 0.2696, 0.7178, 0.0856], ["H", "4e", 0.3222, 0.6376, 0.3872], ["H", "4e", 0.333, 0.0788, 0.8342], ["H", "4e", 0.399, 0.1004, 0.5615], ["H", "4e", 0.4203, 0.6058, -0.0079], ["H", "4e", 0.4812, 0.709, 0.2914], ["H", "4e", 0.4788, 0.5048, 0.6558], ["Pb", "2a", 0, 0, 0], ["C", "4e", 0.2914, 0.5844, 0.1137], ["C", "4e", 0.3445, 0.5529, 0.302], ["C", "4e", 0.3975, 0.536, 0.0866], ["C", "4e", 0.4544, 0.5766, 0.2742], ["Br", "4e", 0.0476, 0.6902, 0.2222], ["Br", "4e", 0.2358, 0.0766, 0.155]], "relaxed_in": "r²SCAN+rVV10", "starting_structure": "a measured one from the Crystallography Open Database"}, "values": {"refractive_index_at_long_wavelengths": 1.81, "electronic_permittivity": 3.29, "refractive_index_at_589_nm": 1.87, "refractive_index_at_589_nm_by_polarisation": {"nearly perpendicular to the bc plane": 1.84, "along b": 1.88, "at 4° from c": 1.89}, "birefringence_at_long_wavelengths": 0.035, "birefringence_at_589_nm": 0.052, "abbe_number": 17, "onset_of_direct_absorption_at_1_per_μm_eV": 3.31, "onset_above_band_gap_eV": 0.0, "onset_of_direct_absorption_at_10_per_μm_eV": 4.09, "direct_absorption_at_589_nm_per_μm": 0, "efficiency_of_an_ideal_solar_cell_0.5_μm_thick_by_direct_absorption_percent": 2.1}, "ground_state": {"method": "r²SCAN+rVV10", "program": "dft", "energy_above_hull_meV_per_atom": 111, "magnetic_order": "none"}, "notes_on_the_results": {"notes": ["Every transition is moved up by 0.37 eV, which makes the least direct gap 3.31 eV, as in HSE06. That is also its band gap.", "The transition across r²SCAN+rVV10's least direct gap, at the zone-boundary point k = (0.5, 0, 0), is allowed: its Kane energy 2|p|²/m is 2.23 eV, as a mean over polarisations.", "Some polarisation reaches 1 per μm at 3.31 eV, and at 4.18 eV all of them do, a spread of 0.87 eV. The first polarisation lies along b and the last nearly perpendicular to the bc plane, 90° apart.", "Up to 10 eV, the mean ε₂, smoothed, has peaks of 1.2 at 4.2 eV, 3.9 at 5.3 eV and 2.9 at 5.7 eV.", "Spin–orbit coupling, which is left out, narrows the least direct gap by 0.77 eV, and may move the onsets by as much. The Abbe number would be lower, with the edge so near to blue light. A solar cell's efficiency could be far from this one."]}, "run_times": {"this_property": ["HSE06 single point with band energies (70 atoms, 12 k-points, bands at 3 k-points): 72 s on 32 vCPUs (AMD EPYC).", "r²SCAN+rVV10 single point with independent-particle optics, 2 runs (70 atoms, 24 k-points): 38 s (1 k-point for the optics, 103 empty bands) and 19 min (187 empty bands) on 16 vCPUs (AMD EPYC).", "Together these used 5.9 vCPU-hours."]}}